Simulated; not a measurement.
{"formula": "AgBeAsO4", "space_group": "I-4", "property": "relaxed structure and formation energy", "method": {"name": "r²SCAN", "program": "dft", "known_error": "On oxides and halides in our tests, it missed measured formation enthalpies by 0.07 eV per atom and volumes by 1% on average. Its competing phases and elements may have used any of our builds. Put on one zero, their energies agreed within 0.13 meV per atom in nine of ten, but about one magnetic run in fifty ended in another state."}, "notes": ["A learned potential took the relaxation's first steps, and DFT finished it. No distortion of lower symmetry was looked for, except any that an order of spins or orbitals brings, so the crystal may be unstable against one.", "The hull is built from a list of measured and predicted phases of these elements, in the same method. Most of those were relaxed by a learned potential and then loosely by DFT, which in a few left the potential's cell as it was.", "In our tests the cohesive energies of 22 transition metals missed by 0.4 eV per atom on average, and a compound carries its elements' errors in proportion.", "The formation energy is relative to fcc Ag, hcp Be, black As (not its usual form) and O₂ molecules.", "r²SCAN puts Cu's and Ag's filled d levels too high, so such a compound's gap is typically 0.8 to 1.5 eV too narrow, and can close."], "values": {"formation_energy_eV_per_atom": -1.604, "energy_above_hull_meV_per_atom": 11, "cohesive_energy_eV_per_atom": 4.59, "band_gap_eV": 2.24, "gap_is_direct": false, "least_direct_gap_eV": 2.75, "density_g_per_cm3": 4.84, "volume_Å3_per_atom": 12.54, "magnetic_order": "none", "dimensions_of_bonding": 3, "is_polar": false, "nearest_neighbours_Å": {"Be–O": 1.63, "As–O": 1.69, "Ag–O": 2.38}, "neighbours": {"Ag": "4 O at 2.38 Å [AgO₄, with angles of 99 and 133°]", "Be": "4 O at 1.63 Å [BeO₄ tetrahedron, angles 106 to 116°]", "As": "4 O at 1.69 Å [AsO₄ tetrahedron]", "O": "1 Be at 1.63 Å, 1 As at 1.69 Å and 1 Ag at 2.38 Å"}, "shortest_distances_of_other_pairs_Å": {"Ag–Be": 3.06}, "lowest_mixture_of_other_formulas": [{"formula": "Be3(AsO4)2", "space_group": "C2/c", "share_of_atoms": 0.619, "formation_energy_eV_per_atom": -2.086, "structure_is_by_analogy": true}, {"formula": "Ag3AsO4", "space_group": "C2/c", "share_of_atoms": 0.381, "formation_energy_eV_per_atom": -0.757, "structure_is_by_analogy": true}], "energy_above_that_mixture_meV_per_atom": -25}, "structure": {"cell": {"a": 4.922, "c": 7.247}, "sites": [["Ag", "2a", 0, 0, 0], ["Be", "2c", 0, 0.5, 0.25], ["As", "2b", 0, 0, 0.5], ["O", "8g", 0.1312, 0.2517, 0.3694]], "relaxed_in": "r²SCAN", "before_relaxation": {"source": "a calculated one from the Alexandria database", "space_group": "I-4", "cell": {"a": 4.99, "c": 7.37}, "sites": [["Ag", "2a", 0, 0, 0], ["Be", "2c", 0, 0.5, 0.25], ["As", "2b", 0, 0, 0.5], ["O", "8g", 0.1317, 0.254, 0.3692]]}}, "notes_on_the_results": {"notes": ["Through its 4 O, Ag shares corners with 4 Be and 4 As. Through its 4 O, Be shares corners with 4 Ag and 4 As. Through its 4 O, As shares corners with 4 Ag and 4 Be.", "The crystal lies 11 meV per atom above another structure of this formula, one built by analogy with a form of TlBeAsO₄, in space group Pna2_1. That structure has a formation energy of −1.615 eV per atom and 12.3 Å³ per atom, and is listed with 28 atoms in its primitive cell. On its own mesh of k-points, that structure's gap is 2.2 eV in r²SCAN.", "No moments survive from a start with parallel spins.", "The band gap is indirect, from a point near k = (0.09, 0.6, 0.02) to Γ. The least direct gap lies at Γ. Here k is in the reciprocal axes of the conventional cell."]}, "run_times": {"relaxation_and_ground_state": ["The learned potential PET-MAD, first guess at the structure, which DFT may not use (7 atoms): 11 s on 4 vCPUs (AMD EPYC).", "r²SCAN single point, 2 runs (7 atoms): 10 s (432 k-points) and 11 s (5×5×5 k-mesh, spin-polarised) on 4 vCPUs (AMD EPYC).", "r²SCAN relaxation (7 atoms, 5×5×5 k-mesh, 4 steps): 10 s on 4 vCPUs (AMD EPYC).", "r²SCAN single point with band energies, 2 runs (7 atoms, 5×5×5 k-mesh): 4 s (bands at 26 k-points) and 10 s (bands at 88 k-points) on 4 vCPUs (AMD EPYC).", "Together these used 3.7 vCPU-minutes."]}}